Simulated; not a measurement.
{"formula": "GePS", "space_group": "Pnna", "property": "band gap under pressure", "method": {"name": "r²SCAN+rVV10, from cells of slightly less and more volume with the shape and atoms relaxed, at 0 K", "program": "dft", "known_error": "In our tests of r²SCAN on nine mostly stiff crystals without moments, the gap's dE/d ln V was on average 1.0 eV from the measured one and its dE/dP 7 meV per GPa, though a soft crystal's error per GPa can be many times that."}, "notes": ["Its molecules, chains or layers are only weakly bound to one another, so the modulus, and any slope per GPa, is rough.", "The remaining notes are on the crystal's structure and ground state.", "The gap in r²SCAN+rVV10 is typically 20 to 30% too narrow, by our tests."], "structure": {"cell": {"a": 4.857, "b": 9.742, "c": 11.387}, "sites": [["Ge", "4c", 0.25, 0, 0.2337], ["Ge", "4d", 0.701, 0.25, 0.25], ["P", "8e", 0.0892, 0.5808, 0.8665], ["S", "8e", 0.0759, 0.6569, 0.3862]], "relaxed_in": "r²SCAN+rVV10", "starting_structure": "a guess, made by putting other elements into another crystal's structure, and relaxing or resizing it with learned potentials"}, "values": {"gap_slope_with_pressure_meV_per_GPa": null, "gap_slope_with_log_volume_eV": null, "least_direct_gap_slope_with_log_volume_eV": 1.09, "hydrostatic_bulk_modulus_GPa": 22.6}, "ground_state": {"method": "r²SCAN+rVV10", "program": "dft", "energy_above_hull_meV_per_atom": 0, "band_gap_eV": 1.93, "magnetic_order": "none"}, "notes_on_the_results": {"notes": ["With 2% less and more volume (steps of 0.02 in ln V), and the shape and atoms relaxed, the pressure changes by +0.49 and −0.41 GPa, which is a bulk modulus of 22.6 GPa. Each 1% of volume changes a by 0.07%, b by 0.12% and c by 0.81%.", "The r²SCAN+rVV10 gap changes by −85 meV when squeezed and by +69 meV when stretched. Those make no single slope, as the bottom of the conduction bands moves to another k-point when squeezed. The squeezed side alone gives a dE/d ln V of 4.23 eV and the stretched side 3.46, and neither counts as a result.", "The least direct gap changes by −23 meV when squeezed and by +20 meV when stretched, so its dE/d ln V is 1.09 eV and its dE/dP is −48.1 meV per GPa."]}, "run_times": {"this_property": ["r²SCAN+rVV10 relaxation in a fixed cell, 6 runs (24 atoms, 72 k-points): from 13 s (1 step) to 30 s (6 steps) on 16 vCPUs (AMD EPYC), summing to 2.4 min.", "r²SCAN+rVV10 single point with band energies, 3 runs (24 atoms, 16 k-points): from 13 s to 15 s (both of those: bands at 28 k-points) on 16 vCPUs (AMD EPYC), summing to 42 s.", "Together these used 49 vCPU-minutes."]}}